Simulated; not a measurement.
{"formula": "MoIrGa", "space_group": "I4mm", "property": "Mössbauer parameters", "of": {"nucleus": "193Ir"}, "method": {"name": "r²SCAN", "program": "dft", "known_error": "These runs use's own PAW data, which differ from the ground state's."}, "notes": ["Spin–orbit coupling is left out, which can move the gradients at and beside Ir. In our tests it moved some heavy elements' by next to nothing, and Bi's in Bi₂Se₃ by over half.", "The line was fitted to shifts from −2.26 to +0.26 mm/s, so one outside that range may be further off."], "structure": {"cell": {"a": 2.844, "c": 10.765}, "sites": [["Mo", "2a", 0, 0, 0], ["Ir", "2a", 0, 0, 0.3333], ["Ga", "2a", 0, 0, 0.6733]], "relaxed_in": "r²SCAN", "starting_structure": "a calculated one from the Alexandria database"}, "values": {"sites": {"Ir": {"isomer_shift_mm_per_s": 0.29, "quadrupole_splitting_mm_per_s": 0.81, "Vzz_1e21_V_per_m2": 5.25, "asymmetry": 0, "Vzz_axis": "along c"}}}, "ground_state": {"method": "r²SCAN", "program": "dft", "energy_above_hull_meV_per_atom": 85, "magnetic_order": "none"}, "notes_on_the_results": {"notes": ["The parameters are for atoms at rest. Velocities are for the γ ray of 73 keV. The splitting has the sign of eQVzz, for the ground level's tabulated quadrupole moment Q of +751 mb (Stone, IAEA, INDC(NDS)-0833, 2021).", "By Löwdin's projections in the DFT code, Ir's d orbitals hold 7.95 electrons, and dxy + dx²−y² − (dxz + dyz)/2 − dz² is −0.05, with z along the axis of Vzz. These counts move charge from anions to cations, so they compare only between sites with like neighbours, and to about 0.03 electron. A positive imbalance makes Vzz more positive, but uneven p orbitals, which aren't counted, often outweigh it.", "The isomer shift is against Ir metal, from the density at the nucleus by a straight line that is fitted to the measured shifts of 7 sites. So few sites make the known error itself unsure, and five of them are complex ions, which we calculated in salts of our own choice."]}, "run_times": {"this_property": ["r²SCAN single point with electric field gradients (3 atoms, 24,696 k-points): 99 s on 4 vCPUs (Intel Xeon).", "r²SCAN single point with electric field gradients on a coarser k-mesh as a check (3 atoms, 9,000 k-points): 44 s on 4 vCPUs (Intel Xeon).", "r²SCAN single point (3 atoms, 6,561 k-points): 33 s on 4 vCPUs (AMD EPYC).", "Together these used 12 vCPU-minutes."]}}